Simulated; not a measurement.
{"formula": "C21H15BrN2S", "space_group": "P-1", "property": "spin–orbit splittings at the band edges", "method": {"name": "r²SCAN with spin–orbit coupling", "program": "dft", "known_error": "In our tests on 11 semiconductors with no atom heavier than tellurium, r²SCAN's split-off energies were typically 5% under the measured ones (in Carrier and Wei, arXiv:cond-mat/0403409), while its gaps are usually too narrow, and its spin splittings have had only one test against measurement (Sakano et al., arXiv:1205.3005)."}, "notes": ["The bands, and so the gap, were made self-consistent with spin–orbit coupling, with no atom moved.", "The crystal has an inversion, which with time reversal keeps every level twofold, so no band's spins are split.", "Coordinates of k are in the reciprocal axes of the conventional cell.", "The remaining notes are on the crystal's structure and ground state.", "In a crystal of molecules, the gap in r²SCAN+rVV10 was typically 35 to 45% narrower than by G₀W₀ in our tests."], "structure": {"cell": {"a": 9.694, "b": 10.031, "c": 10.207, "alpha": 71.03, "beta": 73.67, "gamma": 64.75}, "sites": [["C", "2i", 0.0296, 0.1985, 0.0023], ["C", "2i", 0.0025, 0.3227, 0.6418], ["C", "2i", 0.0179, 0.1773, 0.6459], ["C", "2i", 0.0343, 0.7431, 0.7352], ["C", "2i", 0.0532, 0.3244, 0.1531], ["C", "2i", 0.0876, 0.2949, 0.0211], ["C", "2i", 0.0619, 0.8663, 0.8876], ["C", "2i", 0.0939, 0.8391, 0.7542], ["C", "2i", 0.1321, 0.3532, 0.6347], ["C", "2i", 0.1636, 0.0615, 0.6422], ["C", "2i", 0.2556, 0.8616, 0.5195], ["C", "2i", 0.2664, 0.9659, 0.3899], ["C", "2i", 0.2772, 0.2373, 0.6321], ["C", "2i", 0.2935, 0.0915, 0.6354], ["C", "2i", 0.3212, 0.7063, 0.5215], ["C", "2i", 0.3353, 0.9177, 0.2666], ["C", "2i", 0.3646, 0.4516, 0.9919], ["C", "2i", 0.3887, 0.659, 0.3978], ["C", "2i", 0.3976, 0.7632, 0.2679], ["C", "2i", 0.4246, 0.3286, 0.0957], ["C", "2i", 0.4767, 0.7077, 0.1417], ["H", "2i", 0.0534, 0.1758, 0.8999], ["H", "2i", 0.0535, 0.7237, 0.6321], ["H", "2i", 0.0824, 0.8478, 0.3476], ["H", "2i", 0.1112, 0.5879, 0.3554], ["H", "2i", 0.0964, 0.3997, 0.1702], ["H", "2i", 0.1087, 0.9386, 0.9049], ["H", "2i", 0.157, 0.3471, 0.9344], ["H", "2i", 0.1201, 0.4664, 0.6323], ["H", "2i", 0.2187, 0.0859, 0.3855], ["H", "2i", 0.2784, 0.5599, 0.0088], ["H", "2i", 0.3192, 0.6235, 0.621], ["H", "2i", 0.3403, 1.0021, 0.1684], ["H", "2i", 0.3784, 0.2596, 0.6281], ["H", "2i", 0.4065, 0.001, 0.6323], ["H", "2i", 0.4368, 0.5394, 0.3997], ["N", "2i", 0.1802, 0.9129, 0.6423], ["N", "2i", 0.4209, 0.4299, 0.8594], ["S", "2i", 0.4425, 0.8213, 0.9744], ["Br", "2i", 0.3767, 0.3123, 0.2895]], "relaxed_in": "r²SCAN+rVV10", "starting_structure": "a measured one from the Crystallography Open Database"}, "values": {"r²SCAN_gap_without_the_coupling_eV": 2.24, "r²SCAN_gap_with_the_coupling_eV": 2.24, "valence_top_at": "Γ", "conduction_bottom_at": "zone-boundary point k = (0, 0.5, 0)", "valence_spin_splitting_meV": 0, "valence_spin_splitting_coefficient_α_eV_Å": 0, "conduction_spin_splitting_meV": 0, "conduction_spin_splitting_coefficient_α_eV_Å": 0}, "ground_state": {"method": "r²SCAN+rVV10", "program": "dft", "energy_above_hull_meV_per_atom": 246, "magnetic_order": "none"}, "notes_on_the_results": {"notes": ["Without the coupling, neither edge is a threefold level that lies clear of the other bands, so no split-off energy is given.", "The remaining notes are on the crystal's structure and ground state.", "Its volume ends 7% smaller than in the measured structure from which it began. The calculation leaves out thermal and zero-point expansion."]}, "run_times": {"this_property": ["r²SCAN single point, 2 runs (80 atoms): 14 s (12 k-points) and 31 s (48 k-points) on 16 vCPUs (Intel Xeon).", "r²SCAN single point with band energies, 3 runs (80 atoms, 12 k-points): from 27 s (bands at 29 k-points) to 51 s (bands at 68 k-points) on 16 vCPUs (Intel Xeon), summing to 1.8 min.", "r²SCAN+SOC single point with band energies (80 atoms, 12 k-points, with a search for the band edges over many further k-points): 44 s on 16 vCPUs (Intel Xeon).", "Together these used 52 vCPU-minutes."]}}